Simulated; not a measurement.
{"formula": "La4RuSn3", "space_group": "Pmm2", "property": "orbital make-up of the electronic states", "method": {"name": "r²SCAN, with Löwdin's projections of the states", "program": "our DFT code", "known_error": "In our tests on 61 crystals, our DFT code and VASP agreed within 0.05 eV on a centre and 1 point on a share nine times in ten, but another choice of orbitals often changes a share by 10 to 60% of itself, and typically moves a centre by 0.1 eV, or by 0.3 for an early metal's d and 0.7 for a metal's p."}, "notes": ["Our DFT code projects the states on free atoms' orbitals, made orthogonal by Löwdin's method, and our own script averages over energy, so counts and shares are approximate.", "A shell's centre is the mean energy of the middle 80% of its filled states, over all its element's atoms, and its marks are the means around their 10% and 90% points. Its count includes its share of the bonds, so a formally empty shell has one too.", "Energies are from the Fermi level, and states are counted down to −12 eV, or −17 for La 5d, Sn 5s and Sn 5p. A shell may have gaps between its marks, so its centre is a mean and needn't be a level. Weight in a distant band can pull a mark far out, and the centre too.", "Densities of states are of both spins, and are converged to about 5%, except beside narrow peaks and in dips. Those at the Fermi level are averaged over about 0.1 eV, so beside a steep edge they take in its tail.", "The rest of the states lies in shells that aren't named, such as most elements' outer s, or in no orbital, as between the atoms. Most metals' empty p shells aren't projected on, so their neighbours' counts and shares take in part of that weight.", "The d shell of La is wide enough to take in part of the neighbours' states, so its weight in the filled states and at the Fermi level can be too high.", "The f shell of La is empty in the free atom, so its count is mixed in from other states, and its weight in the filled states and at the Fermi level depends much on the projection.", "These states are calculated without spin–orbit coupling, which would split Sn 5p."], "caution": "The crystal's structure or ground state is in some doubt; see the notes after the results.", "structure": {"cell": {"a": 4.479, "b": 4.744, "c": 11.4}, "sites": [["La", "1a", 0, 0, 0], ["La", "1b", 0, 0.5, 0.4304], ["La", "1c", 0.5, 0, 0.6664], ["La", "1d", 0.5, 0.5, 0.1712], ["Ru", "1a", 0, 0, 0.202], ["Sn", "1b", 0, 0.5, 0.7223], ["Sn", "1c", 0.5, 0, 0.3667], ["Sn", "1d", 0.5, 0.5, 0.8914]], "relaxed_in": "r²SCAN", "starting_structure": "a calculated one from the Alexandria database"}, "values": {"filled_shells": {"La 5d": {"electrons_per_atom": 2.1, "centre_eV": -1.75, "lower_mark_eV": -5.1, "upper_mark_eV": -0.3}, "La 4f": {"electrons_per_atom": 0.2, "centre_eV": -1.51, "lower_mark_eV": -3.2, "upper_mark_eV": -0.3}, "Ru 4d": {"electrons_per_atom": 7.4, "centre_eV": -2.02, "lower_mark_eV": -2.8, "upper_mark_eV": -0.9}, "Sn 5s": {"electrons_per_atom": 1.3, "centre_eV": -7.28, "lower_mark_eV": -8.9, "upper_mark_eV": -5.0}, "Sn 5p": {"electrons_per_atom": 2.8, "centre_eV": -2.06, "lower_mark_eV": -4.2, "upper_mark_eV": -0.7}}, "states_at_the_fermi_level_per_eV_per_atom": 0.57, "mean_states_per_eV_per_atom_in_ranges_from_the_fermi_level": {"−1.5 to 0 eV": 0.76, "−0.3 to 0 eV": 0.57, "0 to 0.3 eV": 0.63, "0 to 1.5 eV": 0.87}, "shares_at_the_fermi_level_percent": {"La 5d": 62, "Sn 5p": 18, "Ru 4d": 6, "La 4f": 5, "Sn 5s": 1, "the rest": 8}, "states_at_the_fermi_level_per_eV_per_atom_of_its_element": {"La 5d": 0.7, "La 4f": 0.062, "Ru 4d": 0.26, "Sn 5s": 0.016, "Sn 5p": 0.28}}, "ground_state": {"method": "r²SCAN", "program": "our DFT code", "energy_above_hull_meV_per_atom": 86, "magnetic_order": "ferromagnetic"}, "notes_on_the_results": {"notes": ["Within 1.5 eV of the Fermi level the density of states, per eV and atom and averaged over about 0.1 eV, is highest (1.50) at +1.45 eV. Within 1.5 eV of the Fermi level it is lowest (0.54) at +0.40 eV.", "The remaining notes are on the crystal's structure and ground state.", "DFT often gives a metal weak moments that the real one lacks, so this one's may not be real."]}, "run_times": {"this_property": ["Our DFT code, r²SCAN single point with density of states (8 atoms, 192 k-points, 1,260-point k-mesh for the density of states, spin-polarised): 2.1 min on 16 vCPUs (AMD EPYC)."]}}